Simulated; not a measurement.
{"formula": "MoS2", "space_group": "P6_3/mmc", "property": "a dopant's or impurity's charge states, levels and formation energy", "of": {"defect": "Ir on Mo's site"}, "series": ["Guests on Mo's site in MoS2 (P6_3/mmc)", "Ir on Mo's site in different crystals"], "results": {"r²SCAN+rVV10": {"method": {"name": "r²SCAN+rVV10 supercell at one k-point, searched from several starting structures in PBEsol, corrected for its size, and set against HSE06's band edges, with the energies of the states that are stable or nearly so from a larger supercell of 114 atoms at four k-points", "program": "VASP 6.6.1 for the supercells and the alignment of the band edges, and our DFT code for the host's permittivities, gap in HSE06 and competing phases, with our own scripts for the search, the relaxations and the size correction", "known_error": "As it's run here, against 33 measured levels of 4d and 5d metals on a site (21 in Si or Ge), this method was 0.18 eV off on average, or 14% of the gap (35% at worst), and mostly too high, where guessing mid-gap is 26% off. Any that it didn't find in the gap (5) count as at its edge. That passed our mark. The tests of the method as it's run here weren't blind: the calculation, and our rules for which values count, were refined after results on those cases had been seen, though nothing was fitted to them. Formation energies were checked only for 8 interstitial 3d metals in Si, and were 0.43 eV (16%) from measured ones on average, and mostly too low.", "formation_energies": "They are VASP's, all lowered by 0.01 eV, which is our DFT code's difference from it on single points at a charge of 0, each with its own elements. That is because VASP's PAW files here are lighter."}, "values": {"host_band_gap_in_HSE06_eV": 1.48, "stable_charges": [1, 0, -1], "further_charges_may_be_stable": true, "transition_levels": [{"charges": "+1/0", "above_valence_band_eV": 0.65, "below_conduction_band_eV": 0.83}, {"charges": "0/-1", "above_valence_band_eV": 0.82, "below_conduction_band_eV": 0.66}], "formation_energy_with_fermi_level_at_valence_band_top_eV": {"+2": 2.71, "+1": 2.36, "0": 3.0, "-1": 3.82}, "formation_energy_with_fermi_level_in_mid_gap_eV": 3.0, "growth_for_these_energies": {"favours_the_defect": "most", "chemical_potentials_from_elements_at_0_K_eV": {"Ir": -0.39, "Mo": -1.77}, "in_equilibrium_with": ["solid IrS₂ from the Materials Project"]}, "unpaired_electrons": {"+1": 0, "0": 1, "-1": 0}}, "bader_charges": {"method": "Bader's partition of r²SCAN+rVV10's density in our DFT code, on VASP's structures and spins, in units of e. They are usually much smaller than formal charges.", "by_the_cell's_charge": {"+1": {"guest": 0.39, "atom_that_it_replaces": 1.32, "nearest_neighbours": [{"element": "S", "count": 6, "mean_charge": -0.46, "in_the_perfect_crystal": -0.66}]}, "0": {"guest": 0.41, "atom_that_it_replaces": 1.32, "nearest_neighbours": [{"element": "S", "count": 6, "mean_charge": -0.51, "in_the_perfect_crystal": -0.66}]}, "−1": {"guest": 0.3, "atom_that_it_replaces": 1.32, "nearest_neighbours": [{"element": "Mo", "count": 1, "mean_charge": 1.33, "in_the_perfect_crystal": 1.32}, {"element": "S", "count": 5, "mean_charge": -0.56, "in_the_perfect_crystal": -0.66}]}, "−2": {"guest": 0.31, "atom_that_it_replaces": 1.32, "nearest_neighbours": [{"element": "Mo", "count": 2, "mean_charge": 1.32, "in_the_perfect_crystal": 1.32}, {"element": "S", "count": 5, "mean_charge": -0.59, "in_the_perfect_crystal": -0.66}]}}}, "second_code": {"method": "Our DFT code repeated the stable states in r²SCAN+rVV10 as single points on VASP's structures and spins, with its own PAW files and its own energies of the elements. It then searched each for a lower electronic state, with the spin free and the atoms held. The structures, the band edges, any change in a larger supercell and any hydrogen-like estimate are taken from the first calculation, so those aren't checked.", "levels_above_valence_band": {"(+1/0)": {"VASP_eV": 0.65, "dft_eV": 0.64, "difference_as_percent_of_the_gap": -0.1}, "(0/−1)": {"VASP_eV": 0.82, "dft_eV": 0.81, "difference_as_percent_of_the_gap": -0.7}}, "formation_energy_from_the_elements_in_mid_gap": {"VASP_eV": 4.39, "dft_eV": 4.38, "difference_as_percent": -0.2}, "search_by_charge": {"+1": "It found no state more than 0.05 eV lower.", "0": "It found no state more than 0.05 eV lower.", "−1": "It found no state more than 0.05 eV lower.", "−2": "It found no state more than 0.05 eV lower."}}, "g0w0": {"method": "Our DFT code ran G₀W₀ from r²SCAN, without spin–orbit coupling, on the host's own cell, with a k-mesh of 5×5×2, and on the defect's closed shells, with the supercell's 54 sites and one k-point. A closed shell's quasiparticle gives the level with the atoms held, and our own code corrects that for the cell's size, taking its charge as a point. It also adds the change that treating the layers as dielectric slabs makes to r²SCAN+rVV10's level in that cell. VASP's energy of the relaxation that follows is added where an electron leaves, and subtracted where one arrives. A level that takes several electrons at once is the mean of its steps. These levels weren't converged in the cell's size or checked against measurements, and a d or f level can depend strongly on the functional from which G₀W₀ starts.", "host's_gap_eV": 1.42, "levels": {"(+1/0)": {"r²SCAN+rVV10's_level_as_percent_of_HSE06's_gap": 44, "G₀W₀'s_level_above_its_valence_band_eV": 0.53, "as_percent_of_its_gap": 37, "steps": [{"from_charge": 1, "to_charge": 0, "G₀W₀'s_level_with_the_atoms_held_eV": 0.69, "r²SCAN+rVV10's_relaxation_energy_eV": 0.07, "change_in_a_larger_supercell_eV": -0.09}]}, "(0/−1)": {"r²SCAN+rVV10's_level_as_percent_of_HSE06's_gap": 56, "G₀W₀'s_level_above_its_valence_band_eV": 0.78, "as_percent_of_its_gap": 55, "steps": [{"from_charge": -1, "to_charge": 0, "G₀W₀'s_level_with_the_atoms_held_eV": 0.59, "r²SCAN+rVV10's_relaxation_energy_eV": 0.18}]}}}}, "HSE06": {"method": {"name": "HSE06 supercell at one k-point, with the atoms relaxed from where r²SCAN+rVV10 left them after a search in PBEsol, and corrected for its size, with r²SCAN+rVV10's changes of energy in a larger supercell of 114 atoms at four k-points", "program": "Our DFT code, after the semilocal runs in VASP 6.6.1, with our own scripts for the search, the relaxations and the size correction", "known_error": "As it's run here, against 33 measured levels of 4d and 5d metals on a site (21 in Si or Ge), this method was 0.12 eV off on average, or 10% of the gap (32% at worst), and mostly too high, where guessing mid-gap is 26% off. Any that it didn't find in the gap (6) count as at its edge. That passed our mark. The tests of the method as it's run here weren't blind: the calculation, and our rules for which values count, were refined after results on those cases had been seen, though nothing was fitted to them."}, "values": {"host_band_gap_eV": 1.35, "stable_charges": [1, 0, -1], "further_charges_may_be_stable": true, "transition_levels": [{"charges": "+1/0", "above_valence_band_eV": 0.54, "below_conduction_band_eV": 0.81}, {"charges": "0/-1", "above_valence_band_eV": 0.74, "below_conduction_band_eV": 0.61}], "capture_of_a_carrier": {"check_of_the_relaxation_energy": {"method": "r²SCAN+rVV10 in VASP, on its own structures, corrected for each cell's size", "in_the_first_supercell_at_one_k_point_eV": 0.18, "in_114_atoms_with_four_k_points_eV": 0.17}, "charge_before": -1, "captures": "hole", "zero_phonon_line_eV": 0.74, "relaxation_energy_eV": 0.26, "mean_phonon_energy_meV": 17, "huang_rhys_factor": null, "classical_barrier_to_nonradiative_capture_eV": 0.23, "emission_peak_if_radiative_eV": 0.48, "emission_width_at_300_K_eV": 0.28}}}, "DD-RSH-CAM": {"method": {"name": "DD-RSH-CAM supercell at one k-point, with the atoms relaxed from where r²SCAN+rVV10 left them after a search in PBEsol, and corrected for its size, with r²SCAN+rVV10's changes of energy in a larger supercell of 114 atoms at four k-points", "program": "Our DFT code, after the semilocal runs in VASP 6.6.1, with our own scripts for the search, the relaxations and the size correction", "known_error": "As it's run here, against 31 measured levels of 4d and 5d metals on a site (21 in Si or Ge), this method was 0.17 eV off on average, or 13% of the gap (32% at worst), and mostly too high, where guessing mid-gap is 25% off. Any that it didn't find in the gap (6) count as at its edge. That passed our mark. It gave no value for 2 more. The tests of the method as it's run here weren't blind: the calculation, and our rules for which values count, were refined after results on those cases had been seen, though nothing was fitted to them."}, "values": {"host_band_gap_eV": 1.38, "stable_charges": [1, 0, -1], "further_charges_may_be_stable": true, "transition_levels": [{"charges": "+1/0", "above_valence_band_eV": 0.52, "below_conduction_band_eV": 0.86}, {"charges": "0/-1", "above_valence_band_eV": 0.72, "below_conduction_band_eV": 0.66}], "capture_of_a_carrier": {"check_of_the_relaxation_energy": {"method": "r²SCAN+rVV10 in VASP, on its own structures, corrected for each cell's size", "in_the_first_supercell_at_one_k_point_eV": 0.18, "in_114_atoms_with_four_k_points_eV": 0.17}, "charge_before": -1, "captures": "hole", "zero_phonon_line_eV": 0.72, "relaxation_energy_eV": 0.2, "mean_phonon_energy_meV": 19, "huang_rhys_factor": null, "classical_barrier_to_nonradiative_capture_eV": 0.33, "emission_peak_if_radiative_eV": 0.52, "emission_width_at_300_K_eV": 0.25}}}}, "formation_energy_from_the_elements_in_mid_gap": {"about": "The guest comes from its element at 0 K, and any atom that it replaces returns to its own, so no compound limits their chemical potentials. The Fermi level is in the middle of HSE06's gap, and each method has its own lowest charge there. The elements have r²SCAN's structures and magnetic orders in each method, but for weak moments and moves worth under 0.05 eV, and any change that r²SCAN found in a larger supercell is added in each. Unless it's noted otherwise, the r²SCAN and rev-vdW-DF2 values are VASP's, shifted by our DFT code's difference from it on single points in r²SCAN. The HSE06 value comes from the same code and supercells as its levels, with no dispersion forces. The rev-vdW-DF2 value comes from single points in VASP on r²SCAN's structures and spins, at each charge within 0.5 eV of the lowest in r²SCAN. HSE06's and rev-vdW-DF2's formation energies haven't been checked against measurements. HSE06's value rests on elemental Ir and Mo, and a hybrid is poorly suited to a metal with partly filled d bands.", "r²SCAN+rVV10": {"program": "VASP, shifted towards our DFT code", "charge": 0, "energy_eV": 4.38}, "HSE06": {"program": "our DFT code", "charge": 0, "energy_eV": 4.2, "by_charge_with_fermi_level_at_valence_band_top_eV": {"+1": 3.66, "0": 4.2, "−1": 4.93}}, "rev-vdW-DF2": {"program": "VASP, shifted towards our DFT code", "charge": 0, "energy_eV": 4.3}, "agreement": {"on_the_sign": "they agree", "spread_eV": 0.18, "spread_as_percent_of_the_mean_size": 4}}, "explaining_quantities": {"about": "These are for the first supercell, and the charges that came out stable, except those whose energy is only an estimate. Each functional relaxes from the last one's structure, and stops once it's predicted to gain under 8 meV more (16 in r²SCAN, after its first step), so distances may be a few hundredths of an Å off its own minimum, or still the last one's. One k-point can split bonds that should be equal, by as much as 6% for a soft centre in a narrow gap, and so a splitting of that size doesn't show a real distortion. A guest's move off its site may be false too. Orbitals are Kohn–Sham ones at the supercell's one k-point, which misses the band edges, and count from that functional's own valence-band top with no correction for the cell's charge, so they aren't transition levels. The nearest atoms needn't all be bonded.", "host_band_edges_on_r²SCAN+rVV10's_structure_with_the_mean_potentials_aligned": {"r²SCAN+rVV10": {"valence_band_top_eV": 0.0, "conduction_band_bottom_eV": 1.02}, "HSE06": {"valence_band_top_eV": -0.29, "conduction_band_bottom_eV": 1.19}}, "host_static_permittivity_in_r²SCAN_principal_values": [5.8, 14.8, 14.8], "r²SCAN+rVV10": {"moments_and_shares": "within VASP's atomic spheres", "nearest_atoms_of_the_replaced_atom_Å": {"S": [2.4, 2.4, 2.4, 2.4, 2.4, 2.41]}, "by_charge": {"+1": {"no_atom_moved_in_this_functional": true, "nearest_atoms_Å": {"S": [2.34, 2.34, 2.4, 2.4, 2.41, 2.41]}, "guest_off_its_site_Å": 0.29, "largest_move_of_a_host_atom_Å": 0.16, "the_cell's_moment_μB": 0, "highest_filled_orbital": {"eV": -0.32, "percent_on_the_guest": 6}, "lowest_empty_orbital": {"eV": 0.38, "percent_on_the_guest": 18}}, "0": {"no_atom_moved_in_this_functional": true, "nearest_atoms_Å": {"S": [2.35, 2.35, 2.39, 2.39, 2.39, 2.39]}, "guest_off_its_site_Å": 0.28, "largest_move_of_a_host_atom_Å": 0.16, "the_cell's_moment_μB": 1, "moment_on_the_guest_μB": 0.17, "highest_filled_orbital": {"eV": 0.52, "percent_on_the_guest": 19}, "lowest_empty_orbital": {"eV": 0.88, "percent_on_the_guest": 19}}, "-1": {"no_atom_moved_in_this_functional": true, "nearest_atoms_Å": {"S": [2.3, 2.32, 2.33, 2.37, 2.41], "Mo": [2.77]}, "guest_off_its_site_Å": 0.57, "largest_move_of_a_host_atom_Å": 0.36, "the_cell's_moment_μB": 0, "highest_filled_orbital": {"eV": 0.41, "percent_on_the_guest": 14}, "lowest_empty_orbital": {"eV": 1.12, "percent_on_the_guest": 14}}, "-2": {"is_settled": false, "no_atom_moved_in_this_functional": true, "nearest_atoms_Å": {"S": [2.3, 2.31, 2.33, 2.35, 2.41], "Mo": [2.75, 2.8]}, "guest_off_its_site_Å": 0.61, "largest_move_of_a_host_atom_Å": 0.35, "the_cell's_moment_μB": 1, "moment_on_the_guest_μB": 0.14, "highest_filled_orbital": {"eV": 1.02, "percent_on_the_guest": 15}, "lowest_empty_orbital": {"eV": 1.21, "percent_on_the_guest": 0}}}}, "HSE06": {"moments_and_shares": "Hirshfeld's and Voronoi's, in our DFT code", "nearest_atoms_of_the_replaced_atom_Å": {"S": [2.39, 2.39, 2.39, 2.39, 2.39, 2.39]}, "by_charge": {"+1": {"nearest_atoms_Å": {"S": [2.32, 2.32, 2.39, 2.39, 2.39, 2.39]}, "guest_off_its_site_Å": 0.28, "largest_move_of_a_host_atom_Å": 0.15, "the_cell's_moment_μB": 0, "highest_filled_orbital": {"eV": -0.4, "percent_on_the_guest": 1}, "lowest_empty_orbital": {"eV": 0.77, "percent_on_the_guest": 15}}, "0": {"nearest_atoms_Å": {"S": [2.33, 2.33, 2.37, 2.37, 2.38, 2.38]}, "guest_off_its_site_Å": 0.28, "largest_move_of_a_host_atom_Å": 0.15, "the_cell's_moment_μB": 1, "moment_on_the_guest_μB": 0.16, "highest_filled_orbital": {"eV": 0.44, "percent_on_the_guest": 14}, "lowest_empty_orbital": {"eV": 1.34, "percent_on_the_guest": 15}}, "-1": {"nearest_atoms_Å": {"S": [2.27, 2.29, 2.32, 2.36, 2.4], "Mo": [2.76]}, "guest_off_its_site_Å": 0.58, "largest_move_of_a_host_atom_Å": 0.35, "the_cell's_moment_μB": 0, "highest_filled_orbital": {"eV": 0.34, "percent_on_the_guest": 9}, "lowest_empty_orbital": {"eV": 1.61, "percent_on_the_guest": 10}}, "-2": {"is_settled": false, "nearest_atoms_Å": {"S": [2.28, 2.3, 2.31, 2.33, 2.4], "Mo": [2.74, 2.8]}, "guest_off_its_site_Å": 0.63, "largest_move_of_a_host_atom_Å": 0.36, "the_cell's_moment_μB": 1, "moment_on_the_guest_μB": 0.15, "highest_filled_orbital": {"eV": 1.04, "percent_on_the_guest": 11}, "lowest_empty_orbital": {"eV": 1.53, "percent_on_the_guest": 0}}}}, "DD-RSH-CAM": {"moments_and_shares": "Hirshfeld's and Voronoi's, in our DFT code", "nearest_atoms_of_the_replaced_atom_Å": {"S": [2.39, 2.39, 2.39, 2.39, 2.39, 2.39]}, "by_charge": {"+1": {"nearest_atoms_Å": {"S": [2.32, 2.32, 2.39, 2.39, 2.39, 2.39]}, "guest_off_its_site_Å": 0.28, "largest_move_of_a_host_atom_Å": 0.15, "the_cell's_moment_μB": 0, "highest_filled_orbital": {"eV": -0.37, "percent_on_the_guest": 1}, "lowest_empty_orbital": {"eV": 0.78, "percent_on_the_guest": 14}}, "0": {"nearest_atoms_Å": {"S": [2.33, 2.33, 2.37, 2.37, 2.38, 2.38]}, "guest_off_its_site_Å": 0.27, "largest_move_of_a_host_atom_Å": 0.16, "the_cell's_moment_μB": 1, "moment_on_the_guest_μB": 0.16, "highest_filled_orbital": {"eV": 0.41, "percent_on_the_guest": 13}, "lowest_empty_orbital": {"eV": 1.34, "percent_on_the_guest": 14}}, "-1": {"nearest_atoms_Å": {"S": [2.28, 2.3, 2.32, 2.36, 2.4], "Mo": [2.76]}, "guest_off_its_site_Å": 0.57, "largest_move_of_a_host_atom_Å": 0.35, "the_cell's_moment_μB": 0, "highest_filled_orbital": {"eV": 0.35, "percent_on_the_guest": 9}, "lowest_empty_orbital": {"eV": 1.59, "percent_on_the_guest": 10}}, "-2": {"is_settled": false, "nearest_atoms_Å": {"S": [2.28, 2.3, 2.32, 2.33, 2.4], "Mo": [2.74, 2.8]}, "guest_off_its_site_Å": 0.62, "largest_move_of_a_host_atom_Å": 0.36, "the_cell's_moment_μB": 1, "moment_on_the_guest_μB": 0.15, "highest_filled_orbital": {"eV": 0.98, "percent_on_the_guest": 11}, "lowest_empty_orbital": {"eV": 1.55, "percent_on_the_guest": 0}}}}}, "structure": {"host": {"relaxed_in": "r²SCAN+rVV10", "relaxed_by": "our DFT code", "cell": {"a": 3.173, "c": 12.436}, "sites": [["Mo", "2c", "1/3", "2/3", 0.25], ["S", "4f", "1/3", "2/3", 0.6249]], "starting_structure": "a measured one from the Crystallography Open Database"}, "defect_in_r²SCAN+rVV10": {"supercell_vectors_Å": [[9.52, 0.0, 0.0], [4.76, 8.244, 0.0], [0.0, 0.0, 12.436]], "the_16_nearest_atoms_from_the_guest_by_charge_Å": {"+1": [["S", 0.0, 1.69, 1.61], ["S", 0.0, 1.69, -1.61], ["S", -1.47, -1.2, 1.47], ["S", -1.47, -1.2, -1.47], ["S", 1.47, -1.2, -1.48], ["S", 1.47, -1.21, 1.48], ["Mo", 1.56, 2.51, 0.0], ["Mo", -1.57, 2.51, 0.0], ["Mo", 3.15, -0.3, 0.0], ["Mo", -3.16, -0.3, 0.0], ["Mo", -1.56, -3.15, 0.0], ["Mo", 1.55, -3.16, 0.0], ["S", -3.14, 1.52, 1.55], ["S", -3.15, 1.53, -1.55], ["S", 3.15, 1.52, -1.55], ["S", 3.15, 1.52, 1.55]], "0": [["S", 0.0, 1.7, 1.61], ["S", 0.0, 1.7, -1.62], ["S", -1.47, -1.18, -1.46], ["S", -1.47, -1.18, 1.46], ["S", 1.48, -1.17, -1.47], ["S", 1.48, -1.18, 1.47], ["Mo", 1.58, 2.51, 0.0], ["Mo", -1.58, 2.52, 0.0], ["Mo", -3.2, -0.3, 0.0], ["Mo", 3.21, -0.3, 0.0], ["Mo", -1.56, -3.13, 0.0], ["Mo", 1.56, -3.13, 0.0], ["S", -3.15, 1.54, 1.54], ["S", -3.15, 1.54, -1.54], ["S", 3.16, 1.53, 1.54], ["S", 3.16, 1.53, -1.55]], "-1": [["S", 1.63, -0.61, -1.5], ["S", 1.43, -0.52, 1.74], ["S", -1.85, -0.41, -1.35], ["S", -1.68, -0.25, 1.65], ["S", -0.27, 2.15, -1.06], ["Mo", 1.49, -2.32, 0.19], ["Mo", -1.8, -2.23, 0.22], ["Mo", 2.96, 0.41, 0.22], ["S", -0.26, 2.55, 2.02], ["S", -0.21, -3.21, -1.31], ["Mo", 1.31, 3.23, 0.36], ["Mo", -3.46, 0.55, 0.25], ["S", -0.19, -3.14, 1.76], ["Mo", -1.87, 3.25, 0.37], ["S", 2.88, 2.31, -1.26], ["S", 2.92, 2.27, 1.82]], "-2, not settled": [["S", 1.69, -0.53, -1.47], ["S", -1.83, -0.37, -1.37], ["S", 1.5, -0.41, 1.74], ["S", -1.64, -0.21, 1.66], ["S", -0.15, 2.18, -1.02], ["Mo", 1.57, -2.25, 0.2], ["Mo", -1.75, -2.18, 0.23], ["Mo", 3.08, 0.5, 0.23], ["S", -0.15, 2.59, 2.03], ["S", -0.13, -3.14, -1.3], ["Mo", -3.4, 0.61, 0.25], ["S", -0.12, -3.07, 1.77], ["Mo", 1.43, 3.34, 0.37], ["Mo", -1.76, 3.32, 0.38], ["S", 2.98, 2.38, -1.25], ["S", 3.02, 2.34, 1.83]]}}}, "notes": {"on all the methods": ["Charges from +3 to −3 were calculated, in a supercell of 54 atoms whose images lie 9.5 Å apart. There, at one mean-value k-point, away from Γ, VASP relaxed 102 defect structures with PBEsol, and then, with r²SCAN+rVV10, the best at each charge that the defect held. A relaxation stops, often at its first step in the second functional, once it is predicted to gain under 4 meV more in the first or 8 meV in the second (16 after its first step), and that gain is counted. One that runs out of steps may have up to 50 meV left. The size correction (after Kumagai and Oba) uses a static permittivity of 5.8 to 14.8 by axis. That correction takes the crystal as uniform, and served for the search's comparisons of sites, structures and spins in PBEsol and r²SCAN+rVV10, and for relaxation energies. For the formation energies and levels it was then replaced, in each functional and supercell, by a like correction for a Gaussian charge in a stack of dielectric slabs, one for each layer, with 0.7 Å of vacuum between them and the same overall permittivities. That includes a dipole across the nearest gap between layers, whose size was matched to the far atoms' potentials. None of the tests against measurements used the slabs. Of the structures in PBEsol, 60 began from random distortions, at charges of +2, +1, 0, −1 and −2. Where PBEsol left other forms near the best there, the lowest few were relaxed in r²SCAN+rVV10 too. Last, seven in PBEsol began from the best structure of a nearby charge. That stage found no clearly lower state that is counted. Since the first supercell's size can decide between close structures, four more of them, at charges of +1, 0 and −2, were relaxed in r²SCAN+rVV10 in a larger one too. No clearly lower state came of that.", "Only the nearest neighbours are listed, so longer bonds may be left out.", "Every value leaves out spin–orbit coupling, which in r²SCAN+rVV10 hardly changes the host's gap. It is strong in the 5d shell of Ir, so any level or spin that involves that shell is less sure.", "The host was relaxed with its symmetry kept. On a coarser k-mesh that both codes took, VASP's gap with the supercell's PAW files differs from our DFT code's in HSE06 by +0.013 eV (+0.9%), and in DD-RSH-CAM by +0.011 eV (+0.7%).", "DD-RSH-CAM's share of exact exchange comes from the electronic permittivity in r²SCAN, and wasn't made self-consistent. Fitted to the screening in the random-phase approximation on r²SCAN's bands, its inverse range is 1.39 Å⁻¹.", "The search can still miss a lower structure. In 91 settled defects of a random sample, twelve further random starting structures at each charge that they held lowered the least energy at some Fermi level by over 0.1 eV in 11, in r²SCAN's first supercell. The median of those falls was 0.4 eV (17% of the gap), and the largest 1.9 eV. Counting unstable charges too, 27 of 424 states fell by over 0.1 eV. This record's values include no such further random structures.", "To scale any error here, 0.1 eV is 6.8% of this crystal's gap in HSE06. The tests and other runs of ours that the methods' notes cite mostly used earlier builds of the programs."], "on r²SCAN+rVV10": ["Aligned by the mean electrostatic potential, HSE06's valence-band top lies 0.29 eV below r²SCAN+rVV10's, and its conduction-band bottom 0.17 eV above r²SCAN+rVV10's, whose gap is 1.02 eV with the supercell's settings. Unless it is said below, a deep level stays put while those edges move, so its depth changes by that edge's shift.", "With r²SCAN+rVV10, VASP also relaxed the states that are stable or nearly so in a larger supercell, of 114 atoms whose images lie 13.8 Å apart, and corrected them likewise. That changed their energies by +0.21 eV at +1, +0.12 eV at 0, +0.12 eV at −1 and +0.01 eV at −2. In that cell they and the perfect crystal were last relaxed with four k-points in place of one, which by itself changed their energies by up to 0.01 eV. The results include those changes, while the structures and the relaxation that follows a capture are the first cell's. Any other charge takes the change of the nearest one that was repeated. Counting from the valence-band top, the first cell alone gave (+1/0) at 0.74 eV; (0/−1) at 0.82 eV. Not all of that is settled. A still larger cell might move (−1/−2) and the formation energy by up to as much again, either way.", "At a charge of −1, it has 5 S at 2.30 to 2.41 Å and 1 Mo at 2.77 Å, where Mo had 6 S at 2.40 Å (of which 1 S is now 3.27 Å away), and lies 0.6 Å off the site. At a charge of −2, with one unpaired electron and 40% of the atoms' spin on one Mo, it has 5 S at 2.30 to 2.41 Å and 2 Mo at 2.75 to 2.80 Å, where Mo had 6 S at 2.40 Å (of which 1 S is now 3.30 Å away), and lies 0.6 Å off the site. At a charge of 0, with one unpaired electron and 66% of the atoms' spin on two Mo and one Ir, it has 6 S at 2.35 to 2.39 Å, where Mo had 6 S at 2.40 Å, and lies 0.3 Å off the site. At a charge of +1, it has 6 S at 2.34 to 2.41 Å, where Mo had 6 S at 2.40 Å, and lies 0.3 Å off the site.", "At a charge of −1 the defect can capture a hole from the valence-band top, which frees 0.82 eV. The atoms then move, by 7.1 amu^½ Å in mass-weighted distance, and give 0.18 eV to phonons, so the emission peaks at 0.64 eV. By the forces that set off that motion, the phonons' mean energy is 20 meV. That makes the band 0.14 eV wide at half its height in the cold, and 0.24 eV at 300 K. The two states' parabolas cross 0.55 eV up, which is the classical barrier to capture without light. Any error in HSE06's gap passes into these energies. Stiff modes rule the phonons' mean energy, and far softer ones the atoms' motion, so that Huang–Rhys factor can't be trusted. This isn't the light of a transition within Ir's own d or f shells, which wasn't calculated. In our tests of an earlier version of this method in GaN, emission peaks were 0.15 to 0.9 eV too low, or 4 to 26% of its gap.", "Each layer's mean position in its plane was held, since in a supercell one defect can make whole layers slide, as it couldn't in a large crystal. Where Ir has a partly filled d or f shell, its levels are less sure, since r²SCAN misplaces such a shell.", "These further numbers aren't settled. At a charge of 0 the search for a trapped hole found one that is bound by 0.61 eV, but only 22% of it lies on its leading atom. The distortion that traps the hole costs 0.11 eV, so that its light would peak at 0.76 eV.", "At a charge of −2 the last electron lies on the host, is repelled by the defect, and is bound by less than the conduction-band bottom moves from r²SCAN to HSE06, so that charge isn't counted. Whether a charge more negative than −1 is stable isn't known, since that turns on an energy that this method can't give.", "These numbers aren't settled, and are only for information. With the Fermi level at the valence-band top, the formation energy came out at 5.21 eV at a charge of −2 and 7.40 eV at −3. Counted from the valence-band top, the runs put the level (−1/−2) at 1.39 eV.", "With the Fermi level at the valence-band top, the formation energy is 3.50 eV at a charge of +3. By these runs that charge is never stable, and in a larger cell the defect may not keep it.", "At a charge of +2, where it isn't stable, the last carriers may be the band's own, which only so small a cell holds near the defect. The charge 0 is stable by only 0.09 eV, which is within this method's error, so it may not be stable at all.", "The chemical potentials rest on energies at 0 K in r²SCAN+rVV10, by our DFT code, of the elements, the host and any competing phases, each relaxed within its symmetry and searched for lower magnetic states in small cells. Those phases were picked from lists of known and predicted crystals by earlier calculations and learned potentials' estimates, so one may have been missed. Unmeasured cells that seem to be only the host with a little of the guest weren't counted.", "The formation energy depends only on the difference between the two chemical potentials, and other pairs may give the same."], "on HSE06": ["Our DFT code then relaxed the perfect cell and ten of the defect's structures in HSE06, on the same lattice but without dispersion forces. The perfect cell's atoms moved by up to 0.02 Å, which gained 0.14 eV, and the defect's structures were given the same moves beforehand. The valence-band top and the gap of 1.35 eV are HSE06's by our DFT code for the crystal's own cell, whose atoms were relaxed likewise, but on a k-mesh and with its symmetry kept. That narrowed the gap by 0.13 eV.", "A charge of −2 isn't counted, since in r²SCAN the last carrier at −2 lies on the host, and is repelled by the defect.", "At each structure's end our DFT code searched for a lower electronic state, with the net spin free. The atoms were held in that search, so it can miss a state that is lower only once they have moved. At a charge of +3 it found a state 0.23 eV lower, with a net moment of 0.0 μB, which isn't counted, since a carrier is in a band or a wide orbital there, which gains too much by exchange with itself in so small a cell. At a charge of −3 it found a state 0.09 eV lower, with a net moment of 0.0 μB, which isn't counted, since a carrier is in a band or a wide orbital there, which gains too much by exchange with itself in so small a cell.", "With r²SCAN+rVV10, VASP also relaxed the states that are stable or nearly so in a larger supercell, of 114 atoms whose images lie 13.8 Å apart, and corrected them likewise. That changed their energies by +0.21 eV at +1, +0.12 eV at 0, +0.12 eV at −1 and +0.01 eV at −2. In that cell they and the perfect crystal were last relaxed with four k-points in place of one, which by itself changed their energies by up to 0.01 eV. HSE06 wasn't run in that cell, and its energies at those charges are given the same changes. A still larger cell might move a level by up to as much again, either way. Any other charge takes the change of the nearest one that was repeated.", "As the Fermi level rises through the gap, the defect's charge seems to go from +1 to 0, then −1, then −2. (+1/0) lies 0.54 eV above the valence-band top and 0.81 eV below the conduction-band bottom. (0/−1) lies 0.74 eV above the valence-band top and 0.61 eV below the conduction-band bottom. (−1/−2) isn't settled, and came out 1.23 eV above the valence-band top and 0.11 eV below the conduction-band bottom.", "Counting from the valence-band top, the study from r²SCAN+rVV10's energies, in HSE06's gap of 1.48 eV on r²SCAN's structure, has (+1/0) at 0.64 eV; (0/−1) at 0.82 eV; (−1/−2) at 1.39 eV. Not all of that study's levels are settled.", "At a charge of −1, it has 5 S at 2.27 to 2.40 Å and 1 Mo at 2.76 Å, where Mo had 6 S at 2.39 Å (of which 1 S is now 3.26 Å away), and lies 0.6 Å off the site. At a charge of 0, with one unpaired electron and 65% of the atoms' spin on two Mo and one Ir, it has 6 S at 2.33 to 2.38 Å, where Mo had 6 S at 2.39 Å, and lies 0.3 Å off the site. At a charge of −2, with one unpaired electron and 41% of the atoms' spin on one Mo, it has 5 S at 2.28 to 2.40 Å and 1 Mo at 2.74 Å, where Mo had 6 S at 2.39 Å (of which 1 S is now 3.30 Å away), and lies 0.6 Å off the site. At a charge of +1, it has 6 S at 2.32 to 2.39 Å, where Mo had 6 S at 2.39 Å, and lies 0.3 Å off the site.", "The defect's own relaxation in HSE06 gained 0.00 eV at +3, 0.01 eV at +2, 0.01 eV at +1, 0.01 eV at 0, 0.01 eV at −1, 0.01 eV at −2 and 0.01 eV at −3.", "At a charge of −1 the defect can capture a hole from the valence-band top, which frees 0.74 eV. The atoms then move, by 12.5 amu^½ Å in mass-weighted distance, and give 0.26 eV to phonons, so the emission peaks at 0.48 eV. By the forces that set off that motion, the phonons' mean energy is 17 meV. That makes the band 0.16 eV wide at half its height in the cold, and 0.28 eV at 300 K. The two states' parabolas cross 0.23 eV up, which is the classical barrier to capture without light. Any error in HSE06's gap passes into these energies. Stiff modes rule the phonons' mean energy, and far softer ones the atoms' motion, so that Huang–Rhys factor can't be trusted. This isn't the light of a transition within Ir's own d or f shells, which wasn't calculated. This hybrid's light, as it's calculated here, wasn't checked against measurement.", "Each layer's mean position in its plane was held, since in a supercell one defect can make whole layers slide, as it couldn't in a large crystal. Where Ir has a partly filled d or f shell, its levels are less sure, since its starting structures and spins come from semilocal functionals, and a hybrid too can misplace such a shell. That near the conduction-band bottom, and at so high a charge, (−1/−2) may not lie in the gap at all, given the error of the correction for the cell's size.", "The charge 0 is stable by only 0.10 eV, which is within this method's error, so it may not be stable at all."], "on DD-RSH-CAM": ["Our DFT code then relaxed the perfect cell and ten of the defect's structures in DD-RSH-CAM, on the same lattice but without dispersion forces. The perfect cell's atoms moved by up to 0.02 Å, which gained 0.14 eV, and the defect's structures were given the same moves beforehand. The valence-band top and the gap of 1.38 eV are DD-RSH-CAM's by our DFT code for the crystal's own cell, whose atoms were relaxed likewise, but on a k-mesh and with its symmetry kept. That narrowed the gap by 0.11 eV. DD-RSH-CAM's share of exact exchange falls from 100% at short range to 8% at long range, which is the inverse of the crystal's electronic permittivity, and is half way between at 0.3 Å. Where a band edge is made of d levels whose shell isn't full, DD-RSH-CAM's gap can be far too wide: by 1 to 3 eV in the monoxides from MnO to NiO (Liu et al., 2020, J. Phys.: Condens. Matter 32, 015502). In our tests it is 0.7 eV too wide in TiO₂, whose shell is empty, and in LiCoO₂, whose cobalt has no moment, it is 6.5 eV where HSE06 gives 4.2.", "A charge of −2 isn't counted, since in r²SCAN the last carrier at −2 lies on the host, and is repelled by the defect.", "At each structure's end our DFT code searched for a lower electronic state, with the net spin free. The atoms were held in that search, so it can miss a state that is lower only once they have moved. At a charge of +3 it found a state 0.18 eV lower, with a net moment of 0.0 μB, which isn't counted, since a carrier is in a band or a wide orbital there, which gains too much by exchange with itself in so small a cell. At a charge of −3 it found a state 0.07 eV lower, with a net moment of 0.0 μB, which isn't counted, since the host's atoms take moments in it.", "With r²SCAN+rVV10, VASP also relaxed the states that are stable or nearly so in a larger supercell, of 114 atoms whose images lie 13.8 Å apart, and corrected them likewise. That changed their energies by +0.21 eV at +1, +0.12 eV at 0, +0.12 eV at −1 and +0.01 eV at −2. In that cell they and the perfect crystal were last relaxed with four k-points in place of one, which by itself changed their energies by up to 0.01 eV. DD-RSH-CAM wasn't run in that cell, and its energies at those charges are given the same changes. A still larger cell might move a level by up to as much again, either way. Any other charge takes the change of the nearest one that was repeated.", "As the Fermi level rises through the gap, the defect's charge seems to go from +1 to 0, then −1, then −2. (+1/0) lies 0.52 eV above the valence-band top and 0.86 eV below the conduction-band bottom. (0/−1) lies 0.72 eV above the valence-band top and 0.66 eV below the conduction-band bottom. (−1/−2) isn't settled, and came out 1.22 eV above the valence-band top and 0.16 eV below the conduction-band bottom.", "Counting from the valence-band top, the study from r²SCAN+rVV10's energies, in HSE06's gap of 1.5 eV, has (+1/0) at 0.64 eV; (0/−1) at 0.82 eV; (−1/−2) at 1.39 eV. That puts (+1/0) 0.83 eV, (0/−1) 0.66 eV and (−1/−2) 0.09 eV below HSE06's conduction-band bottom. Not all of that study's levels are settled.", "At a charge of −1, it has 5 S at 2.28 to 2.40 Å and 1 Mo at 2.76 Å, where Mo had 6 S at 2.39 Å (of which 1 S is now 3.26 Å away), and lies 0.6 Å off the site. At a charge of 0, with one unpaired electron and 63% of the atoms' spin on two Mo and one Ir, it has 6 S at 2.33 to 2.38 Å, where Mo had 6 S at 2.39 Å, and lies 0.3 Å off the site. At a charge of −2, with one unpaired electron and 37% of the atoms' spin on one Mo, it has 5 S at 2.28 to 2.40 Å and 1 Mo at 2.74 Å, where Mo had 6 S at 2.39 Å (of which 1 S is now 3.29 Å away), and lies 0.6 Å off the site. At a charge of +1, it has 6 S at 2.32 to 2.39 Å, where Mo had 6 S at 2.39 Å, and lies 0.3 Å off the site.", "The defect's own relaxation in DD-RSH-CAM gained 0.00 eV at +3, 0.00 eV at +2, 0.00 eV at +1, 0.01 eV at 0, 0.00 eV at −1, 0.01 eV at −2 and 0.01 eV at −3.", "At a charge of −1 the defect can capture a hole from the valence-band top, which frees 0.72 eV. The atoms then move, by 7.0 amu^½ Å in mass-weighted distance, and give 0.20 eV to phonons, so the emission peaks at 0.52 eV. By the forces that set off that motion, the phonons' mean energy is 19 meV. That makes the band 0.14 eV wide at half its height in the cold, and 0.25 eV at 300 K. The two states' parabolas cross 0.33 eV up, which is the classical barrier to capture without light. Any error in DD-RSH-CAM's gap passes into these energies. Stiff modes rule the phonons' mean energy, and far softer ones the atoms' motion, so that Huang–Rhys factor can't be trusted. This isn't the light of a transition within Ir's own d or f shells, which wasn't calculated. This hybrid's light, as it's calculated here, wasn't checked against measurement.", "Each layer's mean position in its plane was held, since in a supercell one defect can make whole layers slide, as it couldn't in a large crystal. Where Ir has a partly filled d or f shell, its levels are less sure, since its starting structures and spins come from semilocal functionals, and a hybrid too can misplace such a shell. That near the conduction-band bottom, and at so high a charge, (−1/−2) may not lie in the gap at all, given the error of the correction for the cell's size.", "The charge 0 is stable by only 0.10 eV, which is within this method's error, so it may not be stable at all."]}, "run_times": ["HSE06 single point, with a search for lower states, in our DFT code (54 atoms): 173 s on 8 vCPUs (AMD EPYC).", "HSE06 relaxation, with a search for lower states, in our DFT code, 12 runs (54 atoms): 100 to 3,553 s each on 8 vCPUs (AMD EPYC, Intel Xeon).", "HSE06 band edges of the host in our DFT code, 2 runs (6 atoms): 11 to 12 s each on 16 vCPUs (AMD EPYC, Intel Xeon).", "HSE06 relaxation of the host's own cell in our DFT code (6 atoms): 13 s on 8 vCPUs (AMD EPYC).", "DD-RSH-CAM single point, with a search for lower states, in our DFT code (54 atoms): 247 s on 8 vCPUs (AMD EPYC).", "DD-RSH-CAM relaxation, with a search for lower states, in our DFT code, 12 runs (54 atoms): 138 to 2,505 s each on 8 vCPUs (AMD EPYC, Intel Xeon).", "DD-RSH-CAM band edges of the host in our DFT code, 2 runs (6 atoms): 12 to 15 s each on 16 vCPUs (AMD EPYC, Intel Xeon).", "DD-RSH-CAM relaxation of the host's own cell in our DFT code (6 atoms): 11 s on 8 vCPUs (AMD EPYC).", "HSE06 single point, with a search for lower states, in our DFT code (54 atoms): 17 s on one H200.", "DD-RSH-CAM single point, with a search for lower states, in our DFT code (54 atoms): 21 s on one H200.", "HSE06 single point of a reference in our DFT code, 2 runs (1 atoms): 11 to 16 s each on 8 vCPUs (AMD EPYC).", "r²SCAN+rVV10 single point, with a search for lower states, in our DFT code, 5 runs (54 atoms): 71 to 122 s each on 8 vCPUs (AMD EPYC).", "r²SCAN+rVV10 single point of a reference in our DFT code, 2 runs (1 atoms): 4 to 10 s each on 8 vCPUs (AMD EPYC, Intel Xeon).", "G₀W₀ of the host in our DFT code (6 atoms): 7 s on 16 vCPUs (AMD EPYC).", "G₀W₀ of a doped supercell in our DFT code, 2 runs (54 atoms): 101 s each on 16 vCPUs (Intel Xeon)."]}